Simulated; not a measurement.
{"film": "amorphous In–Hf–Zn oxide (In:Hf:Zn = 3:1:2)", "defect": "one added H", "series": "Added H atoms in amorphous In–Hf–Zn oxide (In:Hf:Zn = 3:1:2), from site to site", "method": "Plane-wave PAW DFT in our DFT code, at the one k-point (¼, ¼, ¼) and at the film's own fixed lattice. r²SCAN found the structures, with the middle of a smooth cutoff at 330 eV in the searches and then at 540 eV. HSE06, DD-PBE0 and HISS are single points at those structures, at 510 eV. DD-PBE0 has 1/ε∞ = 0.251 of exact exchange, by the film's calculated ε∞, and HISS is a double range-separated hybrid. An even number of electrons was relaxed without spin, and then tested for a lower magnetic state in r²SCAN, but in the hybrids only at saddles with a narrow gap. \"HSE06, relaxed\" is no single point, but has each structure converged again in HSE06. At each charge DFT relaxed starting structures about the site, and for a full shell that stayed there a learned potential proposed more. The lowest form at the site was taken, which needn't be the lowest in the cell. Where hops were searched, it then settled, step by step, into any lower minimum that it reaches with its electrons kept, either over less than 0.2 eV or, if that minimum is no hop away, by a way no higher than its lowest hop. Values are for the settled form unless they say otherwise. H was searched throughout one sphere, of radius 3.5 Å about an O, so its forms lie at different places. At +1 it's a hydroxyl. At −1 it was searched as H⁻ on metal, and separately as a hydroxyl beside two electrons that metals trap within 4.2 Å of the H, and a level takes the lower of those in each method unless it says otherwise. That second search mostly began by drawing two metals together as the O between them made way, or by making room for a lone pair on any Sn, Sb or Ge. It had no learned potential, hops or settling, so how fast its form arises is unknown, and charge 0 wasn't started from it. A hop moves an O or H by over 1.5 Å to another site, or changes what an H is bonded to. It keeps any trapped electrons at every minimum and saddle on its way, and in r²SCAN has a barrier back of at least 0.15 eV. Its barrier is r²SCAN's highest saddle over the start, with no zero-point energy or correction for images. Where it has several, those within 0.1 eV of that one were tested too, and some lower ones, as where its prefactor is large. Its rate adds the waiting time over any of them that lengthens the wait by a quarter or more in some method. An untested one may still be the slowest. A rate is along that one way, and counts no time in any minimum but the start. A hop's end may fall further. A single hop may be undone, so these aren't the activation energies of diffusion. Climbing-image nudged elastic bands (NEBs) ran towards the likeliest neighbouring minima. A saddle was sought at each hump, and any that converged was relaxed down both sides, until saddles, or NEBs with no hump, joined the two ends, or a few rounds had run. The lowest hops found are given, with each sort of end in turn. Rates are from harmonic transition-state theory with quantum modes and no thermal expansion, times Skodje and Truhlar's tunnelling factor for a parabolic barrier. A prefactor is one saddle's rate divided by exp(−barrier/kT), so it includes the zero-point energy, which the barrier leaves out. Every method's rate has r²SCAN's prefactor, in which any other mode within 15 cm⁻¹ of zero counts as 15. The modes are the whole cell's, at the lower cutoff. Structures and charges are r²SCAN's. A metal counts as bonded to O and to H within 2.65 and 2.45 Å for In, 2.75 and 2.45 Å for Hf and 2.5 and 2.25 Å for Zn. A bond to O is broken or made if it passes that by 0.15 Å on both sides. Coordinates are in Å from the O, the vacant site, the H or the middle of two H.", "film's_making": "The film is modelled by 6 cubic and periodic cells of 145 atoms, with no surface and no hydrogen of their own. They're fully oxidised (In at +3, Hf at +4, Zn at +2), so no cation dopes them, and they have no carriers. A learned potential cooled each from a melt, at 30 K/ps from 1,900 to 700 K, at no pressure. Its cations began mixed at random, and cells so small can't show whether they would separate. 1 more of this film's cells was dropped for beginning to crystallise. r²SCAN relaxed the cells to zero pressure, though a cube keeps a shear stress, mostly of 1 to 2 GPa, and aged them: it put a vacancy (neutral, and +2) or a proton at each O, or a hydride beside each metal atom, relaxed, undid that and relaxed again, and kept forms that were over 0.04 eV lower with no O–O or metal–metal bond. A wider search can still find lower ones. A sputtered or ALD film isn't made so, and its structure may differ.", "known_errors": "A random sample of defects was repeated, across some tens of amorphous oxides of In or Sn with various other cations. At the same structures, 55 r²SCAN barriers differed in VASP by 0.04 eV (root mean square; 5% of their mean). Against the RPA at the same structures, 227 barriers differed by 14% of their mean in r²SCAN, 8% in HSE06, 7% in DD-PBE0 and 18% in HISS (root mean squares). On average r²SCAN's were 7% lower, and HISS's 7% higher. The following tests are of the same methods in amorphous In–Ga–Zn oxides, and not in this film. At 34 sites r²SCAN's search was repeated with twice the effort and another seed. Of their 50 lowest barriers, 37 stayed within 0.05 eV. The rest moved by a median of 24%, and three several-fold, mostly as the defect began in another form. At the full cutoff and with opposite finite differences, 12 hops' r²SCAN prefactors moved by 0.08 of a decade (root mean square; 20%), but the harmonic approximation itself wasn't tested. Converged again in cells eight times as large, in r²SCAN at the lower cutoff, 61 barriers moved by 0.10 eV (root mean square; 12% of their mean), and most where the defect rearranges the film widely. Nine more had saddles whose filled level lay over r²SCAN's conduction edge or within 0.3 eV of it, and at least four of those ionised. Even with their electrons kept at the defect, the nine fell by 25% on average (17% in HSE06 at those structures), and two by over 75%. ", "lab_check": "Nothing that this method gives for defects in this film has been checked against measurements. Against six measured amorphous oxides with Sn or Mg, HSE06's gaps were on average 31% too narrow, and HISS's and DD-PBE0's 12 and 15% off (root mean squares). What follows is of the same method in oxides of In, Ga and Zn alone. We found no measurement of single hops in a film, or of H⁻'s, so only H⁺'s long-range diffusion was tested. For H⁺ in crystalline In₂O₃, HSE06's diffusivity at 450 °C was 6 times the measured one, within our bar of 30 times, but its activation energy was 44% (0.21 eV) too high, which misses our bar of 25%. In amorphous InGaZnO₄, HSE06's diffusivity (a geometric mean of eight cells) was off from four measured ones by a factor of 12 (from the logarithms' root mean square), within the bar of 30, being about 12 times too low at 100 °C and 19 times too high at 400. Its activation energy was 54% (0.44 eV) over the slope through those four, which misses the bar of 25%, and the other methods' were 46 to 68% over. The search was widened after the first comparison, in which HSE06 had a factor of 14 and 61%. The four are from one study, by way of a later paper's figure, of films rich in H whose ratio we took to be 1:1:1, and don't lie on one line: deuterium's slope up to 200 °C is 0.89 eV, and H's from 300 °C is 1.29. In crystalline ZnO, where we set no bar as measured slopes disagree, HSE06's diffusivity at 300 °C was about 85 times two measured ones, which traps may lower. Models of films' anneals and transistors' drift that were built on like calculations have missed their tests against measurements.", "cell": {"atoms": "In30 Hf10 Zn20 O85", "side_Å": 12.27, "film's_density_g/cm³": 7.16}, "site": "cell 4, site 125, an O that was chosen at random, apart from its cell's others", "charges": [{"charge": "+1", "start": {"hydrogen_is": "a hydroxyl", "hydrogen": [{"nearest_O_Å": 0.992, "next_O_Å": 1.68, "between_those_O_Å": 2.55, "nearest_O's_metals": "Zn at 1.97 Å (4 O), In at 2.18 Å (5 O), In at 2.52 Å (6 O)", "Bader_charge_e": 0.62}]}, "search": "32 relaxations at neighbouring places, 52 NEBs and 58 saddles", "hops": [{"hop": "the proton moves to another O", "saddles_on_the_way": 3, "at_the_highest": "H turns on its O", "H_moves_Å": [2.69], "film's_change": {"furthest_move": "Zn by 1.44 Å", "move_over_0.5_Å": "1 Zn, 2 O and 1 In", "bonds_broken": "3 In–O and 1 Zn–O", "bonds_made": "2 In–O and 2 Zn–O"}, "saddle": {"its_unstable_mode_moves_most": "H", "hydrogen": [{"nearest_O_Å": 0.961, "next_O_Å": 2.25, "between_those_O_Å": 3.05, "nearest_O's_metals": "Zn at 1.91 Å (4 O), In at 2.08 Å (5 O)", "Bader_charge_e": 0.57}], "atoms_within_3.5_Å_of_the_moving_H_xyz": "H 0.00 0.00 0.00; O 0.86 -0.10 -0.41; O -2.17 0.12 -0.56; In 0.97 -2.14 -0.79; In -1.71 1.45 1.06; Zn 1.82 1.42 -1.06; O 0.98 -1.59 1.88; O 0.13 1.78 2.08; O -1.63 -0.22 2.40; O -0.18 -1.52 -2.58; In -1.90 -0.17 -2.69", "imaginary_wavenumber_cm⁻¹": 533}, "end": {"hydrogen_is": "a hydroxyl", "hydrogen": [{"nearest_O_Å": 1.019, "next_O_Å": 1.49, "between_those_O_Å": 2.48, "nearest_O's_metals": "In at 2.16 Å (6 O), In at 2.21 Å (6 O), In at 2.54 Å (6 O)", "Bader_charge_e": 0.61}]}, "end_over_the_start_eV": {"r²SCAN": 0.43, "HSE06": 0.34, "DD-PBE0": 0.34, "HISS": 0.21, "HSE06, relaxed": 0.33}, "barrier_eV": {"r²SCAN": 0.59, "HSE06": 0.59, "DD-PBE0": 0.59, "HISS": 0.58, "HSE06, relaxed": 0.59}, "barrier's_range_across_methods": {"eV": 0.02, "percent_of_their_mean": 3}, "zero-point_change_eV": -0.02, "other_saddles_that_slow_it": [{"over_r²SCAN's_highest_eV": {"r²SCAN": -0.06, "HSE06": -0.1, "DD-PBE0": -0.1, "HISS": -0.15}, "imaginary_wavenumber_cm⁻¹": 569, "zero-point_change_eV": -0.08, "prefactor_THz": {"100 °C": 80.0, "250 °C": 40.0, "400 °C": 28.0}}, {"over_r²SCAN's_highest_eV": {"r²SCAN": -0.08, "HSE06": -0.03, "DD-PBE0": -0.02, "HISS": 0.03}, "imaginary_wavenumber_cm⁻¹": 42, "zero-point_change_eV": -0.01, "prefactor_THz": {"100 °C": 10.0, "250 °C": 11.0, "400 °C": 11.0}}], "rates": {"100 °C": {"prefactor_THz": 49.0, "log10_of_the_rate_per_second": {"r²SCAN": 5.5, "HSE06": 5.2, "DD-PBE0": 5.2, "HISS": 4.8, "HSE06, relaxed": 5.2}, "range_in_decades": 0.7, "H's_rate_over_D's": 1.4}, "250 °C": {"prefactor_THz": 49.0, "log10_of_the_rate_per_second": {"r²SCAN": 7.6, "HSE06": 7.4, "DD-PBE0": 7.4, "HISS": 7.2, "HSE06, relaxed": 7.4}, "range_in_decades": 0.5, "H's_rate_over_D's": 1.3}, "400 °C": {"prefactor_THz": 51.0, "log10_of_the_rate_per_second": {"r²SCAN": 8.8, "HSE06": 8.7, "DD-PBE0": 8.7, "HISS": 8.5, "HSE06, relaxed": 8.7}, "range_in_decades": 0.3, "H's_rate_over_D's": 1.3}}, "notes": ["Its rates, and H's over D's (in r²SCAN), count the other saddles given too, while the barrier and the prefactor beside them are those of r²SCAN's highest alone. A height over it is from single points at both saddles, as the search left them, with spin tested only at a narrow gap. Relaxed HSE06 takes HSE06's."]}, {"hop": "the proton moves to another O", "saddles_on_the_way": 3, "H_moves_Å": [1.7], "film's_change": {"furthest_move": "Zn by 1.46 Å", "move_over_0.5_Å": "1 Zn, 3 O and 1 In", "bonds_broken": "3 In–O, 2 Hf–O and 1 Zn–O", "bonds_made": "1 In–O and 3 Zn–O"}, "saddle": {"its_unstable_mode_moves_most": "H", "hydrogen": [{"nearest_O_Å": 1.213, "next_O_Å": 1.24, "between_those_O_Å": 2.45, "nearest_O's_metals": "Zn at 2.02 Å (5 O), Hf at 2.08 Å (6 O), In at 2.16 Å (5 O)", "Bader_charge_e": 0.61}], "atoms_within_3.5_Å_of_the_moving_H_xyz": "H 0.00 0.00 0.00; O -0.35 1.16 0.03; O 0.24 -1.21 -0.10; Hf -1.28 -1.74 1.14; O -2.40 -0.48 0.04; In -1.72 0.73 -1.59; O 2.46 0.41 0.54; O -0.21 -0.23 -2.63; Hf 1.44 2.22 0.06; O -0.16 -0.62 2.57; Hf 2.26 -1.55 -0.09; Zn -1.54 1.81 1.54; Zn 1.18 0.75 2.99; O 0.56 2.49 2.12; O 2.11 1.82 -1.81", "imaginary_wavenumber_cm⁻¹": 859}, "end": {"hydrogen_is": "a hydroxyl", "hydrogen": [{"nearest_O_Å": 0.988, "next_O_Å": 1.88, "between_those_O_Å": 2.83, "nearest_O's_metals": "Zn at 2.05 Å (5 O), Hf at 2.14 Å (6 O), In at 2.20 Å (5 O)", "Bader_charge_e": 0.6}]}, "end_over_the_start_eV": {"r²SCAN": 0.57, "HSE06": 0.52, "DD-PBE0": 0.52, "HISS": 0.46, "HSE06, relaxed": 0.49}, "barrier_eV": {"r²SCAN": 0.73, "HSE06": 0.7, "DD-PBE0": 0.71, "HISS": 0.7, "HSE06, relaxed": 0.7}, "barrier's_range_across_methods": {"eV": 0.03, "percent_of_their_mean": 4}, "zero-point_change_eV": -0.1, "rates": {"100 °C": {"prefactor_THz": 460.0, "log10_of_the_rate_per_second": {"r²SCAN": 4.8, "HSE06": 5.3, "DD-PBE0": 5.1, "HISS": 5.2, "HSE06, relaxed": 5.2}, "range_in_decades": 0.4, "H's_rate_over_D's": 3.7}, "250 °C": {"prefactor_THz": 170.0, "log10_of_the_rate_per_second": {"r²SCAN": 7.2, "HSE06": 7.5, "DD-PBE0": 7.4, "HISS": 7.5, "HSE06, relaxed": 7.5}, "range_in_decades": 0.3, "H's_rate_over_D's": 2.6}, "400 °C": {"prefactor_THz": 100.0, "log10_of_the_rate_per_second": {"r²SCAN": 8.6, "HSE06": 8.8, "DD-PBE0": 8.7, "HISS": 8.7, "HSE06, relaxed": 8.8}, "range_in_decades": 0.2, "H's_rate_over_D's": 2.1}}}, {"hop": "the proton moves to another O", "saddles_on_the_way": 3, "at_the_highest": "H turns on its O", "H_moves_Å": [3.34], "film's_change": {"furthest_move": "Zn by 1.47 Å", "move_over_0.5_Å": "1 Zn, 3 O and 1 In", "bonds_broken": "3 In–O and 1 Zn–O", "bonds_made": "1 In–O and 3 Zn–O"}, "saddle": {"its_unstable_mode_moves_most": "H", "hydrogen": [{"nearest_O_Å": 0.957, "next_O_Å": 2.07, "between_those_O_Å": 2.53, "nearest_O's_metals": "Hf at 2.04 Å (6 O), Hf at 2.10 Å (6 O)", "Bader_charge_e": 0.56}], "atoms_within_3.5_Å_of_the_moving_H_xyz": "H 0.00 0.00 0.00; O 0.25 0.39 0.84; O 1.74 -0.71 -0.87; In 0.09 -0.09 -2.32; O -0.07 1.83 -1.54; Hf 2.33 0.59 0.74; Hf -1.38 0.48 2.08; O -0.57 -1.94 -1.58; Zn 1.10 -2.48 -0.33; Zn -2.10 -2.23 -0.18; O -2.38 1.73 0.93; O -2.48 -1.18 1.51; O -0.42 -1.39 3.03; In -1.62 2.93 -0.66; O 2.24 -0.04 2.67", "imaginary_wavenumber_cm⁻¹": 439}, "end": {"hydrogen_is": "a hydroxyl", "hydrogen": [{"nearest_O_Å": 0.991, "next_O_Å": 1.78, "between_those_O_Å": 2.62, "nearest_O's_metals": "Hf at 2.07 Å (6 O), Hf at 2.15 Å (6 O)", "Bader_charge_e": 0.6}]}, "end_over_the_start_eV": {"r²SCAN": 0.71, "HSE06": 0.69, "DD-PBE0": 0.69, "HISS": 0.69, "HSE06, relaxed": 0.69}, "barrier_eV": {"r²SCAN": 0.9, "HSE06": 0.84, "DD-PBE0": 0.85, "HISS": 0.79, "HSE06, relaxed": 0.84}, "barrier's_range_across_methods": {"eV": 0.11, "percent_of_their_mean": 13}, "zero-point_change_eV": -0.01, "rates": {"100 °C": {"prefactor_THz": 23.0, "log10_of_the_rate_per_second": {"r²SCAN": 1.2, "HSE06": 2.0, "DD-PBE0": 2.0, "HISS": 2.7, "HSE06, relaxed": 2.0}, "range_in_decades": 1.5, "H's_rate_over_D's": 1.4}, "250 °C": {"prefactor_THz": 26.0, "log10_of_the_rate_per_second": {"r²SCAN": 4.7, "HSE06": 5.3, "DD-PBE0": 5.3, "HISS": 5.8, "HSE06, relaxed": 5.3}, "range_in_decades": 1.1, "H's_rate_over_D's": 1.3}, "400 °C": {"prefactor_THz": 28.0, "log10_of_the_rate_per_second": {"r²SCAN": 6.7, "HSE06": 7.1, "DD-PBE0": 7.1, "HISS": 7.6, "HSE06, relaxed": 7.1}, "range_in_decades": 0.8, "H's_rate_over_D's": 1.3}}}]}, {"charge": "−1", "start": {"hydrogen_is": "H on metal", "hydrogen": [{"nearest_O_Å": 2.735, "its_metals": "Zn at 1.64 Å (3 O), In at 1.94 Å (4 O)", "Bader_charge_e": -0.47}]}, "search": "22 relaxations at neighbouring places, 17 NEBs and 23 saddles", "ionising": "It can give electrons to the conduction band, as it becomes a hydroxyl. In r²SCAN the lowest such way found has its top 1.91 eV over the start. That is only an upper bound, and has no rate, since the band lies well over its true edge at this k-point.", "hops": [{"hop": "H moves among the metals", "saddles_on_the_way": 1, "H_moves_Å": [2.61], "film's_change": {"furthest_move": "O by 2.10 Å", "move_over_0.5_Å": "2 O", "bonds_broken": "2 In–O and 2 Zn–O", "bonds_made": "1 In–O and 3 Zn–O"}, "saddle": {"its_unstable_mode_moves_most": "O", "hydrogen": [{"nearest_O_Å": 2.463, "its_metals": "In at 1.81 Å (4 O), In at 2.11 Å (5 O)", "Bader_charge_e": -0.44}], "moving_O's_metals": "Zn at 1.88 Å (4 O), In at 2.04 Å (5 O), In at 2.30 Å (7 O)", "atoms_within_3.5_Å_of_the_moving_O_xyz": "O 0.00 0.00 0.00; Zn 1.76 0.65 -0.03; In -0.66 -0.40 1.88; In -1.67 -0.87 -1.32; O -2.42 -0.75 0.69; H -0.60 -2.41 1.24; O -0.11 -2.35 -1.52; O 1.25 2.33 -1.02; Zn -0.62 2.74 -0.41; O -0.84 0.38 -2.88; O 2.62 -0.17 -1.62; In 0.81 -3.03 0.30; O -1.19 2.71 1.45; O 2.80 1.02 1.50; O 0.22 0.99 3.20", "imaginary_wavenumber_cm⁻¹": 102}, "end": {"hydrogen_is": "H on metal", "hydrogen": [{"nearest_O_Å": 2.438, "its_metals": "In at 1.80 Å (4 O), In at 2.10 Å (4 O)", "Bader_charge_e": -0.43}]}, "end_over_the_start_eV": {"r²SCAN": 1.02, "HSE06": 1.02, "DD-PBE0": 1.03, "HISS": 1.12, "HSE06, relaxed": 1.02}, "barrier_eV": {"r²SCAN": 1.41, "HSE06": 1.37, "DD-PBE0": 1.38, "HISS": 1.44, "HSE06, relaxed": 1.37}, "barrier's_range_across_methods": {"eV": 0.07, "percent_of_their_mean": 5}, "zero-point_change_eV": 0.0, "rates": {"100 °C": {"prefactor_THz": 2.3, "log10_of_the_rate_per_second": {"r²SCAN": -6.6, "HSE06": -6.2, "DD-PBE0": -6.3, "HISS": -7.1, "HSE06, relaxed": -6.1}, "range_in_decades": 1.0, "H's_rate_over_D's": 1.1}, "250 °C": {"prefactor_THz": 2.3, "log10_of_the_rate_per_second": {"r²SCAN": -1.2, "HSE06": -0.9, "DD-PBE0": -0.9, "HISS": -1.5, "HSE06, relaxed": -0.8}, "range_in_decades": 0.7, "H's_rate_over_D's": 1.0}, "400 °C": {"prefactor_THz": 2.3, "log10_of_the_rate_per_second": {"r²SCAN": 1.8, "HSE06": 2.1, "DD-PBE0": 2.0, "HISS": 1.6, "HSE06, relaxed": 2.1}, "range_in_decades": 0.5, "H's_rate_over_D's": 1.0}}}, {"hop": "from H on metal to a hydroxyl", "saddles_on_the_way": 1, "H_moves_Å": [2.61], "film's_change": {"furthest_move": "In by 0.64 Å", "move_over_0.5_Å": "1 In and 2 O", "bonds_broken": "3 In–O", "bonds_made": "1 In–O"}, "saddle": {"its_unstable_mode_moves_most": "H", "hydrogen": [{"nearest_O_Å": 1.411, "next_O_Å": 2.71, "between_those_O_Å": 2.92, "nearest_O's_metals": "Zn at 2.09 Å (4 O), In at 2.10 Å (6 O), In at 2.25 Å (6 O)", "its_metals": "In at 1.92 Å (4 O), Zn at 1.97 Å (3 O)", "Bader_charge_e": -0.05}], "atoms_within_3.5_Å_of_the_moving_H_xyz": "H 0.00 0.00 0.00; O -0.06 1.10 -0.88; In 1.44 -0.05 1.27; Zn -0.92 -1.67 0.49; In 0.04 -0.22 -2.50; In -2.29 1.05 -0.57; O -1.80 1.42 1.45; O -2.68 -1.06 -0.29; O 3.04 -0.31 0.00; O -0.76 -2.21 -2.11; O 0.50 -0.27 3.22; Zn 0.99 2.88 -1.21; O 1.83 -1.54 -2.30; O -2.15 0.27 -2.60; Zn -0.49 2.84 1.78; O -2.11 -1.49 2.25; Zn -1.44 0.05 3.18", "imaginary_wavenumber_cm⁻¹": 1272}, "end": {"hydrogen_is": "a hydroxyl", "hydrogen": [{"nearest_O_Å": 0.971, "next_O_Å": 2.49, "between_those_O_Å": 2.92, "nearest_O's_metals": "In at 2.13 Å (6 O), Zn at 2.15 Å (4 O), In at 2.39 Å (6 O)", "Bader_charge_e": 0.51}], "trapped_electrons": {"of_the_highest_filled_level": "In with 4 O has 20% (and gains 0.84 e), Zn with 3 O has 15% (and gains 0.33 e)", "closest_of_those_metals": "In–Zn at 2.79 Å, against 3.38 in the perfect film"}}, "end_over_the_start_eV": {"r²SCAN": 0.66, "HSE06": 0.45, "DD-PBE0": 0.46, "HISS": 0.51, "HSE06, relaxed": 0.44}, "barrier_eV": {"r²SCAN": 1.51, "HSE06": 1.41, "DD-PBE0": 1.43, "HISS": 1.54, "HSE06, relaxed": 1.41}, "barrier's_range_across_methods": {"eV": 0.12, "percent_of_their_mean": 8}, "zero-point_change_eV": -0.04, "rates": {"100 °C": {"prefactor_THz": 67.0, "log10_of_the_rate_per_second": {"r²SCAN": -6.6, "HSE06": -5.3, "DD-PBE0": -5.5, "HISS": -6.9, "HSE06, relaxed": -5.3}, "range_in_decades": 1.7, "H's_rate_over_D's": 3.8}, "250 °C": {"prefactor_THz": 26.0, "log10_of_the_rate_per_second": {"r²SCAN": -1.2, "HSE06": -0.2, "DD-PBE0": -0.4, "HISS": -1.4, "HSE06, relaxed": -0.2}, "range_in_decades": 1.2, "H's_rate_over_D's": 2.2}, "400 °C": {"prefactor_THz": 18.0, "log10_of_the_rate_per_second": {"r²SCAN": 1.9, "HSE06": 2.7, "DD-PBE0": 2.6, "HISS": 1.8, "HSE06, relaxed": 2.7}, "range_in_decades": 0.9, "H's_rate_over_D's": 1.8}}}]}], "note_on_the_runs": "A run of rough relaxations has up to four, with the time of all and the steps of the longest.", "run_times": ["rough r²SCAN relaxations of a search, in our DFT code, 15 runs (146 atoms): 147 to 942 s each on 4 vCPUs (AMD EPYC, Intel Xeon).", "rough r²SCAN bands, with their saddles and descents, in our DFT code, 69 runs (146 atoms): 186 to 6,918 s each on 4 vCPUs (AMD EPYC, Intel Xeon).", "r²SCAN saddle search and single point, in our DFT code, 6 runs (146 atoms): 453 to 732 s each on 8 vCPUs (AMD EPYC, Intel Xeon).", "single points in HSE06, DD-PBE0, HISS, with the search for lower states, in our DFT code, 10 runs (146 atoms): 45 to 94 s each on one H100.", "HSE06 saddle search and single point, in our DFT code, 5 runs (146 atoms): 29 to 38 s each on one H100.", "r²SCAN relaxation and single point, in our DFT code, 5 runs (146 atoms): 369 to 654 s each on 8 vCPUs (Intel Xeon).", "HSE06 relaxation and single point, in our DFT code, 5 runs (146 atoms): 26 to 33 s each on one H100.", "the whole cell's rough r²SCAN force constants, by finite differences, in our DFT code, 9 runs (146 atoms): 152 to 182 s each on one H100.", "single points in r²SCAN, HSE06, DD-PBE0, HISS, with the search for lower states, in our DFT code, 3 runs (146 atoms): 45 to 68 s each on one H100."]}